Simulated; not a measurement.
{"film": "Rh", "face": "Rh(211)", "precursor": "Rh(MeCp)(chd)", "co_reactants": ["O2"], "abbreviations": {"MeCpH": "1-methylcyclopentadiene, C6H8", "MeCp": "methylcyclopentadienyl, C6H7", "chd": "1,3-cyclohexadiene, C6H8", "C6H6": "benzene, C6H6"}, "about": "A calculated cycle of thermal atomic layer deposition (ALD), in growth on one face of the film itself, so it says nothing of nucleation on another material. Its values are calculated, and use a measurement only where they say so. The precursor and the process may never have been tried, and volatility wasn't calculated. * marks an adsorbed species, (g) a gas and (s) a solid. Formulas show which atoms are joined, and no multiple bonds.", "caveat": "In rev-vdW-DF2's tests of this slab with Cl, CO and an adatom, a finer k-mesh than the energies' moved an energy of adsorption by up to 0.02 eV (1.3%), a wider cell (where the site was the same) by 0.006 eV (0.4%), and more held layers by 0.03 eV (1.7%), where the percentages are of those energies' mean size. The clean slab has no moment in rev-vdW-DF2, but r²SCAN+rVV10 has a magnetic state that is 2 meV an atom lower, which isn't used.", "series": ["Thermal ALD on Rh(211) with O2, in which the metal's precursor changes", "Thermal ALD on Rh(211) from Rh(MeCp)(chd), in which the co-reactant changes", "Thermal ALD from Rh(MeCp)(chd) and O2, in which the film or its face changes"], "conditions": "Rh(MeCp)(chd) at 10 Pa for 2 s, then O2 at 100 Pa for 10 s, each followed by 5 s in vacuum.", "method": {"slab": "The slab was cut from the crystal at rev-vdW-DF2's lattice (a = 3.811 Å), and is 8.4 Å thick, with its lowest 50% of atoms held. It has (111) terraces three atoms wide, between (100) steps.", "dft": "Plane-wave PAW DFT in our DFT code. Each adsorbed fragment and each step was calculated alone on a slab about 11 to 14 Å wide. Learned potentials proposed poses and paths, and rev-vdW-DF2 gave the structures and the adsorbates' harmonic vibrations. r²SCAN+rVV10, optB88-vdW and RPBE are single points on those. optB88-vdW is close kin to rev-vdW-DF2, so their agreement shows little. RPBE has no dispersion, and can leave a molecule unbound on those structures, which acts as a false barrier to its landing, so its kinetics means little for bulky precursors. r²SCAN+rVV10 would make this slab a magnet, so for states with a moment it ran without spin, and rev-vdW-DF2's change with spin was added. ", "network": "The steps were listed by rule: the loss of each ligand, the scissions of small fragments, chosen transfers of H and of ligands, and the ways to volatile products. A step outside that list may be faster. A metal complex or silane that any of our cycles doses is taken only in the pose in which it lands, even where a step makes it on the face. Some have a form that is lower by 0.2 to about 2 eV, so such a step can be far too slow. A larger ligand breaks down only by the one or two routes that a rough search with the learned potential PET-MAD found easiest, and takes H in one order. That choice matters: for one Ru precursor, adding other cycles' carbon fragments cut the growth 7 to 600 times, and the precursor's own deposition thousands of times.", "rates": "Harmonic transition-state theory, on the adsorbates' own modes less a saddle's lowest, with those under 50 cm⁻¹ raised to that, and ideal gases with their full entropy. There's no tunnelling, and equivalent paths count once. Diffusion and a molecule's landing in its adsorbed state are assumed to have no barrier. An atom joins or leaves a solid, with no barrier, as a bare adatom. On a flat face a lone one usually lies well above the solid, so the last ligand may leave more easily at a real step or island. A metal atom can also do so with one of the face's O, as at a kink, and in a further run with one halogen. Either can give etching, which may or may not be real. Where DFT's layers of a compound film's own elements, or of Al or Zn, gather into islands, atoms also pass straight between those and the solids, which can speed etching as well as growth, though a step's values are a lone adatom's. Other atoms first have to leave theirs.", "simulation": "Our own mean-field rate equations, with 15 sites a nm² and nothing fitted to measurements, ran from the clean face for up to 100 cycles. Residues can go on building up for thousands, so even a growth that isn't marked as still changing may later fall, or stop. By-products never return, one with a metal, Si or B but no C or H leaves no faster than its vapour pressure in that functional allows (where it isn't also a reactant, and the calculated solids and 100 Pa of O2 can make it up; RPBE's is often many powers of ten above the others', and can give false etching), and the face keeps its structure. In a cycle, residues stay on top and block the face, and a solid that their chemical potentials favour is only noted. The precursor was also run by itself, on the steps that all its cycles on this face share, and once more with its metal's carbides, nitrides, oxides and phosphides free to grow and one atomic layer of the film within reach. Any carbon of its own can also become graphite, with no barrier, in a third such run, and in no other. In those three its own O, and its N except on a nitride, are crowded as its other fragments are. No other solid has a surface of its own, so the model can miss the growth of an oxide that ends a real window. The cycles ended sooner only where they repeated exactly, or were very slow to integrate. Any others are marked as still changing if their deposit varied by over 5% plus 0.005 atoms a nm² in the last 30, unless they swing. A swing's mean can depend on the time steps. Bare foreign adatoms that are under 1e-20 a site name no solid, unless the face also holds islands of them, or bare carbon chains.", "crowding": "A fragment's binding weakens as in DFT's layers of it, or of one with the same two or more atoms other than H, and steeply beyond the densest, which a small cell can make too sharp for a large ligand. Any other, and NH3, is raised by the layer's spreading pressure times its van der Waals footprint, and if it's volatile by at most its binding. Any attraction in DFT's layers is left out, unless single atoms gather into islands. A gas with a calculated vapour pressure counts as volatile above 1e-4 Pa, a sharp switch that can itself start or stop the growth. Only this cycle's own layers lend their curves, so another cycle on this face may crowd the same fragment differently. A molecule that may lie on top of the layer takes almost no room, so one that evaporates slowly can pile up past a layer. A metal complex's saddle is raised as its reactants are, and any other by the mean of its two sides. There are no hydrogen bonds between unlike species, so NH3 and H2O are hindered too much. In 5678 of our rev-vdW-DF2 calculations of a fragment or a saddle in a layer of another, made after this rule was chosen, the mean rise was 0.52 eV, and 0.80 eV by this rule, whose mean error was 0.50 eV (77% of the rises' mean size). 40% of those layers were of O, CO, Cl or F, and 75% on pure metals. A full layer can jam, since a step's products need their whole size in it, which can give a false lack of growth. Growth can be very sensitive to those sizes: making one residue 7% smaller cut one cycle's a hundredfold, and giving fragments that differ only in H their own sizes, in place of one, moved some onsets by over 200 K, in several functionals alike. The model also assumes that H crowds only H, that bare metal atoms crowd only each other, that a co-reactant's own O, N, halogen, Si, B, Al or Zn species crowd only each other (but for O beside a halide or oxide precursor), and that all the rest crowd each other. In DFT's layers those groups do crowd each other. The assumption stands in for a real layer's defects and for reactions on top of it, so the groups' amounts can add up to more than a real face holds. One further run has a single group. Where a layer was calculated in two cells, and its lone fragment binds more strongly in the wider one than in the narrower, that gain is left out, as is any smaller repulsion."}, "checks_against_measurements": ["This model missed our pass mark against published processes (70% of each outcome right, and temperatures within 50 K, better than guessing their median and 75% in order). So did an earlier version, whose cases guided its changes. It ran at its own doses, on flat faces, and is fitted to no case, but wasn't built blind to any. Growth counted, self-limited or not, at any temperature that the paper tried, unless one foreign solid stayed favoured. The figures are rev-vdW-DF2's. Its new cases are too few for a pass. Of 6 processes that grew the metal, it grew it in 3, but all of those are just old cases with one more dose. In 6 that grew an oxide or a nitride, it grew no metal, but nothing else either. For 7 precursors, its temperatures of decomposition were a mean 219 K from the published ones (42% of the absolute temperature; +162 K with its sign), or 120 K (23%; +40 K) if their carbon can become graphite, against 85 K for guessing their median. Many of the published ones are only upper bounds, and one is disputed. On the old cases, which are no test of the changes, it grew the metal in 19 of the 24 that did (RPBE in 4, and rev-vdW-DF2 in 2 if every adsorbate crowds every other), and wrongly in 3 of the 11 that didn't. It was off by 78 K (16%; +58 K) in 18 lowest reported temperatures of growth, against 47 K for guessing, and by 267 K (50%; +255 K) in 8 of decomposition, or 126 K (24%; +37 K) with graphite, against 86 K. Temperatures outside 50 to 650 °C count as those ends, and without graphite 9 of the 15 precursors didn't decompose below 650 °C. Most of the processes that grew the metal burn the ligands of Ru, Rh or Ir, and none confirms the model's growth from a chloride, or of a silicide or an aluminide.", "Against the tabulated enthalpies of 26 whole reactions of 12 precursors (halides, carbonyls and RuO₄), for each molecule of precursor, the mean absolute error was 1.57 eV (47% of the mean size) in rev-vdW-DF2, 1.59 (47%) in r²SCAN+rVV10, 1.94 (57%) in optB88-vdW and 1.76 (52%) in RPBE. Every one was too far uphill in every method, so the methods' spread doesn't show this error. VASP repeated three of them in all but RPBE, and was a further 0.05 to 0.36 eV uphill (2% to 13% of the error). In rev-vdW-DF2, 93 differences between them of over 0.3 eV (5.1 on average) were 15% off, and 95% had the right sign. So rev-vdW-DF2 missed our pass mark (0.5 eV and 15%). For 3 that burn two precursors' ligands, the mean absolute error was 5.53 eV (8.9% of the mean size) in rev-vdW-DF2, 4.46 (7.1%) in r²SCAN+rVV10, 5.67 (9.1%) in optB88-vdW and 4.88 (7.8%) in RPBE. So rev-vdW-DF2 missed our pass mark (the same).", "Against 15 barriers of small molecules on Ru, Rh, Ir and NiAl, derived from measurements (three are those of functionals that match molecular beams, one of them RPBE), the mean absolute error was 0.41 eV (46% of the mean size) in rev-vdW-DF2, 0.50 (55%) in r²SCAN+rVV10, 0.35 (39%) in optB88-vdW and 0.16 (18%) in RPBE. On average rev-vdW-DF2 put the 7 from the gas 0.56 eV (77%) too low, the 5 splittings on the surface 0.29 eV (31%) too low and the 3 recombinations 0.28 eV (22%) too high. In rev-vdW-DF2, 29 differences between them of over 0.2 eV (0.87 on average) were 58% off, and 86% had the right sign. So rev-vdW-DF2 missed our pass mark (0.2 eV and 25%, with differences under 50% off and 85% right in sign). RPBE met it. Trends between faces are barely tested. No measured case had a halogen, a precursor or a large ligand, or was on Mo or a silicide.", "Against 9 binding energies of H, O and small molecules on Ru, Rh and Ir, derived from measurements, the mean absolute error was 0.33 eV (29% of the mean size) in rev-vdW-DF2, 0.49 (43%) in r²SCAN+rVV10, 0.33 (29%) in optB88-vdW and 0.29 (25%) in RPBE. In rev-vdW-DF2, all of them were too strong. RPBE's error is mostly that of NH₃ and two alkanes, which it binds too weakly or not at all. In rev-vdW-DF2, 7 differences between them of over 0.2 eV (0.61 on average) were 25% off, and 100% had the right sign. So rev-vdW-DF2 missed our pass mark (0.2 eV and 25%, with differences under 50% off and 85% right in sign). Trends between faces are barely tested. No measured case had a halogen, a precursor or a large ligand, or was on Mo or a compound."], "this_network": {"fragments": 102, "steps": {"with a saddle": 180, "with no saddle on their lowest proposed path": 2, "with an estimated top": 1}, "layers": 12}, "how_steps_are_given": "Each functional's list is the reaction energy and the barrier (electronic, in eV), and log10 of the rate constant per second at 200, 300 and 400 °C. All are for the bare face, and count from reactants that lie apart, so crowding changes them. A rate is the constant times each reactant's coverage, and a landing's is for one site at its dose's pressure. The bonds and the prefactor are rev-vdW-DF2's, and the prefactor goes with the electronic barrier at 300 °C. The lists of fastest steps rank only scissions, chosen transfers and desorption, and not additions or most other reverse steps, which may be faster.", "cycle": {"simulation": "rev-vdW-DF2's at 275 °C", "outcome": "self-limited growth", "its last cycle's balance for each Rh atom, to two figures, without traces but with side reactions, which an endless supply of gas can make huge": "Rh(MeCp)(chd)(g) + 4.8 O2(g) → Rh(s) + 0.5 cyclo[C(CH2)CHCHCHCH](g) + 0.92 C6H6(g) + 3.3 CO2(g) + 0.15 CO(g) + 0.24 H2(g) + 3 H2O(g)", "doubt": "For its gases to leave at 275 °C, the model's crowding has to weaken their binding: cyclo[C(CH2)CHCHCHCH]'s by at least 1.6 eV. On a real face they may stay, or react in another way.", "route": "One closed route along that cycle's net flows, for one unit of Rh. Others run beside it, so its net reaction needn't be the balance.", "net": {"reaction": "Rh(MeCp)(chd)(g) + 33/4 O2(g) → Rh(s) + C6H6(g) + 6 CO2(g) + 9/2 H2O(g)", "electronic energy, and free energy at 200, 300 and 400 °C with each gas at 1 bar, in eV": {"rev-vdW-DF2": [-34.84, -36.05, -36.34, -36.63], "r²SCAN+rVV10": [-34.45, -35.66, -35.95, -36.24], "optB88-vdW": [-34.94, -36.15, -36.44, -36.74], "RPBE": [-34.43, -35.64, -35.93, -36.23]}, "agreement": "The functionals agree on the sign at 300 °C, where they differ by up to 0.51 eV, or 1% of its mean size.", "by_other_methods": {"about": "Enthalpy at 298 K, partly from measurement. The gases and the solid's free atoms are in each method, in Gaussians, with rev-vdW-DF2's vibrations. The atoms condense by their elements' measured enthalpies of sublimation (CRC Handbook, 2000), and a compound forms from its elements in rev-vdW-DF2. It has no spin–orbit coupling, whose lowering of a heavy atom would put deposition further downhill. No rate or simulation uses it. Against the tabulated enthalpies of 12 reductions of gaseous halides and oxides by H₂, the mean absolute error was 0.46 eV (20% of the mean size) in ωB97M-V, 0.55 (23%) in ωB97M(2) and 0.35 (15%) in CCSD(T). So ωB97M-V missed our pass mark (0.5 eV and 15%). On the 26 reactions by which the slabs' methods were checked, the mean absolute error was 0.72 eV (21% of the mean size) in ωB97M-V, 0.85 (25%) in ωB97M(2) and 0.32 (9.4%) in CCSD(T). On the 3 that burn ligands, the mean absolute error was 1.68 eV (2.7% of the mean size) in ωB97M-V, 1.68 (2.7%) in ωB97M(2) and 0.32 (2.1%) in CCSD(T) (on the 1 that gave a value). No scored case had Rh or Ir.", "enthalpy_at_25_°C_eV": {"CCSD(T)": -36.78, "ωB97M-V": -36.63, "ωB97M(2)": -36.05}}}, "doses": [{"dose": "Rh(MeCp)(chd)", "sum": "Rh(MeCp)(chd)(g) + 5 O* → Rh(s) + C6H6(g) + CCHCHCHC* + CO2(g) + 3 H2O(g)", "steps": [{"step": "Rh(MeCp)(chd)(g) → Rh(MeCp)(chd)*", "rev-vdW-DF2": [-3.31, 0.0, 3.7, 3.7, 3.6], "r²SCAN+rVV10": [-3.96, 0.0, 3.7, 3.7, 3.6], "optB88-vdW": [-3.23, 0.0, 3.7, 3.7, 3.6], "RPBE": [0.03, 0.03, -2.2, -2.2, -2.2]}, {"step": "Rh(MeCp)(chd)* → Rh(chd)* + (MeCp)*", "note": "Its top is the highest of several saddles.", "rev-vdW-DF2": [-1.84, 0.05, 12.4, 12.4, 12.5], "r²SCAN+rVV10": [-1.82, 0.05, 12.3, 12.4, 12.5], "optB88-vdW": [-1.88, 0.04, 12.4, 12.5, 12.5], "RPBE": [-2.44, 0.02, 12.6, 12.6, 12.7], "bonds_at_the_saddle": "Rh–C 2.21 Å", "log10_prefactor": 12.8}, {"step": "Rh(chd)* → Rh(cyclo[CH2CHCHCHCHCH])* + H*", "rev-vdW-DF2": [-0.44, 0.32, 10.6, 11.0, 11.3], "r²SCAN+rVV10": [-0.55, 0.3, 10.8, 11.2, 11.5], "optB88-vdW": [-0.35, 0.41, 9.7, 10.3, 10.7], "RPBE": [-0.31, 0.42, 9.5, 10.1, 10.6], "bonds_at_the_saddle": "C–H 1.46 Å", "log10_prefactor": 13.8}, {"step": "Rh(cyclo[CH2CHCHCHCHCH])* → Rh* + cyclo[CH2CHCHCHCHCH]*", "rev-vdW-DF2": [0.07, 0.62, 6.4, 7.5, 8.3], "r²SCAN+rVV10": [0.1, 0.65, 6.0, 7.2, 8.0], "optB88-vdW": [0.05, 0.59, 6.7, 7.8, 8.5], "RPBE": [0.08, 0.61, 6.4, 7.5, 8.3], "bonds_at_the_saddle": "Rh–C 3.25 Å", "log10_prefactor": 12.9}, {"step": "cyclo[CH2CHCHCHCHCH]* → C6H6* + H*", "rev-vdW-DF2": [-0.6, 0.38, 10.1, 10.6, 11.0], "r²SCAN+rVV10": [-0.7, 0.34, 10.5, 10.9, 11.3], "optB88-vdW": [-0.55, 0.46, 9.2, 9.8, 10.3], "RPBE": [-0.49, 0.5, 8.7, 9.5, 10.1], "bonds_at_the_saddle": "C–H 1.44 Å", "log10_prefactor": 13.9}, {"step": "(MeCp)* → cyclo[C(CH2)CHCHCHCH]* + H*", "rev-vdW-DF2": [-0.31, 0.41, 9.5, 10.0, 10.4], "r²SCAN+rVV10": [-0.43, 0.33, 10.4, 10.7, 11.0], "optB88-vdW": [-0.26, 0.5, 8.5, 9.2, 9.7], "RPBE": [0.0, 0.62, 7.2, 8.1, 8.8], "bonds_at_the_saddle": "C–H 1.46 Å", "log10_prefactor": 13.6}, {"step": "cyclo[C(CH2)CHCHCHCH]* → cyclo[C(CH)CHCHCHCH]* + H*", "rev-vdW-DF2": [0.32, 0.77, 5.9, 7.1, 7.9], "r²SCAN+rVV10": [0.23, 0.75, 6.0, 7.2, 8.0], "optB88-vdW": [0.44, 0.87, 4.8, 6.2, 7.1], "RPBE": [0.47, 0.86, 4.9, 6.2, 7.2], "bonds_at_the_saddle": "C–H 1.68 Å", "log10_prefactor": 13.8}, {"step": "C6H6* → C6H6(g)", "rev-vdW-DF2": [2.54, 2.54, -9.5, -4.9, -1.7], "r²SCAN+rVV10": [2.94, 2.94, -13.8, -8.4, -4.6], "optB88-vdW": [2.4, 2.4, -8.0, -3.7, -0.6], "RPBE": [0.98, 0.98, 7.2, 8.9, 10.1], "log10_prefactor": 17.5}, {"step": "cyclo[C(CH)CHCHCHCH]* → cyclo[C(C)CHCHCHCH]* + H*", "rev-vdW-DF2": [-0.41, 0.21, 11.8, 12.0, 12.2], "r²SCAN+rVV10": [-0.46, 0.21, 11.8, 12.0, 12.2], "optB88-vdW": [-0.39, 0.26, 11.3, 11.6, 11.8], "RPBE": [-0.4, 0.24, 11.5, 11.8, 12.0], "bonds_at_the_saddle": "C–H 1.53 Å", "log10_prefactor": 13.9}, {"step": "Rh* → Rh(s)", "reaction_energy_eV": {"rev-vdW-DF2": -0.4, "r²SCAN+rVV10": -0.39, "optB88-vdW": -0.38, "RPBE": -0.34}}, {"step": "cyclo[C(C)CHCHCHCH]* + O* → cyclo[C(CO)CHCHCHCH]*", "rev-vdW-DF2": [0.15, 1.03, 1.7, 3.6, 4.9], "r²SCAN+rVV10": [0.17, 1.01, 1.9, 3.7, 5.1], "optB88-vdW": [0.14, 1.08, 1.1, 3.1, 4.6], "RPBE": [0.08, 1.27, -0.9, 1.5, 3.1], "bonds_at_the_saddle": "O–C 1.99 Å", "log10_prefactor": 12.6}, {"step": "cyclo[C(CO)CHCHCHCH]* → cyclo[CCHCHCHCH]* + CO*", "rev-vdW-DF2": [-0.65, 0.7, 6.5, 7.8, 8.7], "r²SCAN+rVV10": [-0.81, 0.71, 6.4, 7.7, 8.6], "optB88-vdW": [-0.62, 0.7, 6.5, 7.8, 8.7], "RPBE": [-0.57, 0.76, 5.9, 7.3, 8.3], "bonds_at_the_saddle": "C–C 1.75 Å", "log10_prefactor": 14.0}, {"step": "cyclo[CCHCHCHCH]* → cyclo[CCCHCHCH]* + H*", "rev-vdW-DF2": [0.24, 0.83, 5.5, 6.8, 7.7], "r²SCAN+rVV10": [0.27, 0.91, 4.6, 6.1, 7.1], "optB88-vdW": [0.27, 0.9, 4.8, 6.2, 7.3], "RPBE": [0.31, 0.83, 5.5, 6.8, 7.8], "bonds_at_the_saddle": "C–H 1.57 Å", "log10_prefactor": 14.1}, {"step": "cyclo[CCCHCHCH]* → CCHCHCHC*", "rev-vdW-DF2": [-1.0, 0.44, 9.0, 9.8, 10.3], "r²SCAN+rVV10": [-1.07, 0.44, 9.1, 9.8, 10.4], "optB88-vdW": [-1.0, 0.48, 8.6, 9.4, 10.0], "RPBE": [-1.07, 0.36, 9.9, 10.5, 10.9], "bonds_at_the_saddle": "C–C 1.85 Å", "log10_prefactor": 13.7}, {"step": "CO* + O* → CO2*", "rev-vdW-DF2": [0.62, 1.23, -1.0, 1.3, 2.9], "r²SCAN+rVV10": [0.47, 1.14, -0.1, 2.0, 3.5], "optB88-vdW": [0.7, 1.29, -1.7, 0.7, 2.4], "RPBE": [1.05, 1.63, -5.2, -2.2, -0.1], "bonds_at_the_saddle": "C–O 1.89 Å", "log10_prefactor": 12.1}, {"step": "CO2* → CO2(g)", "rev-vdW-DF2": [0.69, 0.69, 9.2, 10.5, 11.4], "r²SCAN+rVV10": [1.05, 1.05, 5.5, 7.4, 8.7], "optB88-vdW": [0.61, 0.61, 10.0, 11.2, 11.9], "RPBE": [-0.37, 0.0, 13.0, 13.1, 13.1], "log10_prefactor": 16.6}, {"step": "H* + O* → OH*", "times": "6", "rev-vdW-DF2": [-0.11, 0.82, 5.0, 6.4, 7.4], "r²SCAN+rVV10": [-0.13, 0.86, 4.5, 6.1, 7.1], "optB88-vdW": [-0.13, 0.88, 4.3, 5.9, 7.0], "RPBE": [-0.14, 0.95, 3.6, 5.3, 6.5], "bonds_at_the_saddle": "O–H 1.46 Å", "log10_prefactor": 13.6}, {"step": "2 OH* → H2O* + O*", "times": "3", "rev-vdW-DF2": [0.6, 0.68, 6.3, 7.4, 8.1], "r²SCAN+rVV10": [0.72, 0.75, 5.6, 6.7, 7.6], "optB88-vdW": [0.62, 0.68, 6.3, 7.3, 8.1], "RPBE": [0.54, 0.8, 5.0, 6.3, 7.2], "bonds_at_the_saddle": "O–H 1.30 Å, H–O 1.16 Å", "log10_prefactor": 13.3}, {"step": "H2O* → H2O(g)", "times": "3", "rev-vdW-DF2": [0.65, 0.65, 8.3, 9.4, 10.0], "r²SCAN+rVV10": [0.8, 0.8, 6.8, 8.1, 8.9], "optB88-vdW": [0.65, 0.65, 8.3, 9.3, 10.0], "RPBE": [0.23, 0.23, 12.8, 13.0, 13.1], "log10_prefactor": 15.1}]}, {"dose": "O2", "sum": "CCHCHCHC* + 33/4 O2(g) → 5 CO2(g) + 3/2 H2O(g) + 5 O*", "steps": [{"step": "CCHCHCHC* → CHCHC* + CHC*", "rev-vdW-DF2": [-0.08, 1.17, 1.4, 3.5, 5.0], "r²SCAN+rVV10": [-0.24, 1.15, 1.6, 3.7, 5.1], "optB88-vdW": [-0.01, 1.24, 0.7, 2.9, 4.4], "RPBE": [-0.09, 1.22, 0.9, 3.0, 4.6], "bonds_at_the_saddle": "C–C 2.01 Å", "log10_prefactor": 13.8}, {"step": "O2(g) → O2*", "times": "33/4", "rev-vdW-DF2": [-2.22, 0.0, 5.2, 5.1, 5.1], "r²SCAN+rVV10": [-2.15, 0.0, 5.2, 5.1, 5.1], "optB88-vdW": [-2.24, 0.0, 5.2, 5.1, 5.1], "RPBE": [-1.64, 0.0, 5.2, 5.1, 5.1]}, {"step": "O2* → 2 O*", "times": "33/4", "rev-vdW-DF2": [-2.45, 0.23, 10.8, 11.2, 11.5], "r²SCAN+rVV10": [-2.6, 0.33, 9.7, 10.3, 10.7], "optB88-vdW": [-2.46, 0.2, 11.1, 11.4, 11.7], "RPBE": [-2.34, 0.22, 10.9, 11.3, 11.6], "bonds_at_the_saddle": "O–O 1.72 Å", "log10_prefactor": 13.2}, {"step": "CHCHC* + O* → CHCHCO*", "rev-vdW-DF2": [0.47, 1.35, -1.5, 0.9, 2.7], "r²SCAN+rVV10": [0.49, 1.38, -1.9, 0.7, 2.5], "optB88-vdW": [0.41, 1.37, -1.8, 0.7, 2.5], "RPBE": [0.44, 1.55, -3.6, -0.8, 1.2], "bonds_at_the_saddle": "C–O 1.95 Å", "log10_prefactor": 12.8}, {"step": "CHCHCO* → C2H2* + CO*", "rev-vdW-DF2": [-1.02, 0.44, 9.1, 9.8, 10.4], "r²SCAN+rVV10": [-1.07, 0.43, 9.2, 9.9, 10.5], "optB88-vdW": [-0.97, 0.51, 8.3, 9.2, 9.9], "RPBE": [-1.09, 0.49, 8.6, 9.4, 10.0], "bonds_at_the_saddle": "C–C 1.77 Å", "log10_prefactor": 13.7}, {"step": "C2H2* → CHC* + H*", "rev-vdW-DF2": [-0.43, 0.21, 12.4, 12.6, 12.7], "r²SCAN+rVV10": [-0.5, 0.18, 12.7, 12.8, 12.9], "optB88-vdW": [-0.37, 0.28, 11.5, 11.9, 12.1], "RPBE": [-0.44, 0.2, 12.4, 12.6, 12.7], "bonds_at_the_saddle": "C–H 1.55 Å", "log10_prefactor": 14.4}, {"step": "CHC* → C2* + H*", "times": "2", "rev-vdW-DF2": [0.39, 1.05, 3.4, 5.1, 6.4], "r²SCAN+rVV10": [0.32, 1.05, 3.4, 5.2, 6.4], "optB88-vdW": [0.44, 1.11, 2.7, 4.6, 5.9], "RPBE": [0.48, 1.13, 2.5, 4.5, 5.8], "bonds_at_the_saddle": "C–H 1.56 Å", "log10_prefactor": 14.4}, {"step": "C2* + O* → CCO*", "times": "2", "rev-vdW-DF2": [-0.06, 1.77, -6.2, -2.9, -0.6], "r²SCAN+rVV10": [0.02, 1.87, -7.2, -3.8, -1.3], "optB88-vdW": [-0.08, 1.73, -5.8, -2.6, -0.3], "RPBE": [-0.25, 1.9, -7.6, -4.1, -1.6], "bonds_at_the_saddle": "C–O 2.06 Å", "log10_prefactor": 12.7}, {"step": "CCO* → CO* + C*", "times": "2", "rev-vdW-DF2": [-0.96, 0.45, 8.7, 9.5, 10.1], "r²SCAN+rVV10": [-1.08, 0.47, 8.5, 9.4, 10.0], "optB88-vdW": [-0.93, 0.45, 8.7, 9.5, 10.1], "RPBE": [-1.0, 0.44, 8.8, 9.6, 10.2], "bonds_at_the_saddle": "C–C 1.90 Å", "log10_prefactor": 13.5}, {"step": "C* + O* → CO*", "times": "2", "rev-vdW-DF2": [-0.45, 1.25, -0.7, 1.6, 3.3], "r²SCAN+rVV10": [-0.34, 1.33, -1.5, 1.0, 2.7], "optB88-vdW": [-0.59, 1.19, 0.0, 2.2, 3.7], "RPBE": [-0.75, 1.32, -1.4, 1.0, 2.8], "bonds_at_the_saddle": "C–O 2.04 Å", "log10_prefactor": 12.7}, {"step": "CO* + O* → CO2*", "times": "5", "values": "as above"}, {"step": "CO2* → CO2(g)", "times": "5", "values": "as above"}, {"step": "H* + O* → OH*", "times": "3", "values": "as above"}, {"step": "2 OH* → H2O* + O*", "times": "3/2", "values": "as above"}, {"step": "H2O* → H2O(g)", "times": "3/2", "values": "as above"}]}]}, "competing_reactions": {"fastest_steps_of_each_reactant_and_ligand": {"Rh(MeCp)(chd)*": [{"step": "Rh(MeCp)(chd)* → Rh(chd)* + (MeCp)*", "values": "as above"}, {"step": "Rh(MeCp)(chd)* → Rh(cyclo[CH2CHCHCHCHCH])(MeCp)* + H*", "note": "Its top is the highest of several saddles.", "rev-vdW-DF2": [-1.94, 0.25, 10.4, 10.9, 11.2], "r²SCAN+rVV10": [-2.05, 0.36, 9.2, 9.9, 10.4], "optB88-vdW": [-1.89, 0.22, 10.7, 11.2, 11.5], "RPBE": [-2.2, 0.0, 13.0, 13.1, 13.1], "bonds_at_the_saddle": "C–H 1.11 Å", "log10_prefactor": 13.1}, {"step": "Rh(MeCp)(chd)* → Rh(MeCp)* + chd*", "note": "Its top is the highest of several saddles.", "rev-vdW-DF2": [-1.98, 0.25, 10.3, 10.8, 11.2], "r²SCAN+rVV10": [-2.0, 0.36, 9.2, 9.9, 10.4], "optB88-vdW": [-2.03, 0.22, 10.7, 11.1, 11.4], "RPBE": [-2.69, 0.0, 13.0, 13.1, 13.1], "bonds_at_the_saddle": "Rh–C 2.13 Å", "log10_prefactor": 13.1}, {"step": "Rh(MeCp)(chd)* → Rh(MeCp)(chd)(g)", "rev-vdW-DF2": [3.31, 3.31, -16.6, -10.4, -6.1], "r²SCAN+rVV10": [3.96, 3.96, -23.6, -16.1, -10.9], "optB88-vdW": [3.23, 3.23, -15.8, -9.7, -5.5], "RPBE": [-0.03, 0.0, 13.0, 13.1, 13.1], "log10_prefactor": 18.7}], "O2*": [{"step": "O2* → 2 O*", "values": "as above"}, {"step": "O2* → O2(g)", "rev-vdW-DF2": [2.22, 2.22, -6.6, -2.6, 0.2], "r²SCAN+rVV10": [2.15, 2.15, -5.9, -2.0, 0.7], "optB88-vdW": [2.24, 2.24, -6.9, -2.8, 0.0], "RPBE": [1.64, 1.64, -0.4, 2.5, 4.5], "log10_prefactor": 16.9}], "(MeCp)*": [{"step": "(MeCp)* → cyclo[C(CH2)CHCHCHCH]* + H*", "values": "as above"}, {"step": "(MeCp)* + O* → cyclo[C(CH2)CHCHCHCH]* + OH*", "rev-vdW-DF2": [-0.42, 1.03, 2.8, 4.5, 5.7], "r²SCAN+rVV10": [-0.56, 1.02, 2.9, 4.6, 5.8], "optB88-vdW": [-0.39, 1.09, 2.2, 4.0, 5.2], "RPBE": [-0.14, 1.32, -0.3, 1.9, 3.5], "bonds_at_the_saddle": "C–H 1.35 Å, H–O 1.40 Å", "log10_prefactor": 13.5}], "chd*": [{"step": "chd* → cyclo[CH2CHCHCHCHCH]* + H*", "rev-vdW-DF2": [-0.32, 0.42, 9.5, 10.1, 10.5], "r²SCAN+rVV10": [-0.4, 0.4, 9.8, 10.3, 10.6], "optB88-vdW": [-0.24, 0.52, 8.5, 9.2, 9.7], "RPBE": [-0.09, 0.6, 7.6, 8.5, 9.1], "bonds_at_the_saddle": "C–H 1.46 Å", "log10_prefactor": 13.8}, {"step": "chd* → chd(g)", "rev-vdW-DF2": [2.94, 2.94, -13.0, -7.6, -3.9], "r²SCAN+rVV10": [3.33, 3.33, -17.1, -11.1, -6.8], "optB88-vdW": [2.88, 2.88, -12.4, -7.2, -3.5], "RPBE": [1.52, 1.52, 2.1, 4.8, 6.7], "log10_prefactor": 18.2}]}, "the_precursor_alone": {"about": "One dose and purge of the precursor on the clean face at 400 °C, in rev-vdW-DF2's simulation.", "gases_given_off_less_taken_up_per_nm2": {"H2(g)": 24, "Rh(MeCp)(chd)(g)": -14, "C6H6(g)": 12, "cyclo[C(CH2)CHCHCHCH](g)": 12, "chd(g)": 0.57}, "left_on_each_nm2": {"CCHCHCHC*": 3.0, "C*": 1.0, "C2*": 0.44, "CHCHC*": 0.056}, "doubt": "For its gases to leave at 400 °C, the model's crowding has to weaken their binding: cyclo[C(CH2)CHCHCHCH]'s by at least 1.1 eV. On a real face they may stay, or react in another way.", "one_of_its_routes": "Rh(MeCp)(chd)(g) → Rh(s) + cyclo[C(CH2)CHCHCHCH](g) + C6H6(g) + 3/2 H2(g)", "steps": [{"step": "Rh(MeCp)(chd)(g) → Rh(MeCp)(chd)*", "values": "as above"}, {"step": "Rh(MeCp)(chd)* → Rh(chd)* + (MeCp)*", "values": "as above"}, {"step": "Rh(chd)* → Rh(cyclo[CH2CHCHCHCHCH])* + H*", "values": "as above"}, {"step": "Rh(cyclo[CH2CHCHCHCHCH])* → Rh* + cyclo[CH2CHCHCHCHCH]*", "values": "as above"}, {"step": "cyclo[CH2CHCHCHCHCH]* → C6H6* + H*", "values": "as above"}, {"step": "(MeCp)* → cyclo[C(CH2)CHCHCHCH]* + H*", "values": "as above"}, {"step": "cyclo[C(CH2)CHCHCHCH]* → cyclo[C(CH2)CHCHCHCH](g)", "rev-vdW-DF2": [3.72, 3.72, -20.9, -14.1, -9.3], "r²SCAN+rVV10": [4.19, 4.19, -25.9, -18.2, -12.8], "optB88-vdW": [3.58, 3.58, -19.4, -12.8, -8.3], "RPBE": [2.05, 2.05, -3.1, 0.6, 3.2], "log10_prefactor": 18.6}, {"step": "C6H6* → C6H6(g)", "values": "as above"}, {"step": "2 H* → H2*, with no saddle by assumption", "times": "3/2", "note": "Many starts of H2* fell apart as they relaxed on the learned potential PET-MAD, so the simulation lets it split and rejoin with no saddle, beside any path that has one. DFT didn't test that.", "reaction_energy_eV": {"rev-vdW-DF2": 0.54, "r²SCAN+rVV10": 0.6, "optB88-vdW": 0.52, "RPBE": 0.48}}, {"step": "H2* → H2(g)", "times": "3/2", "rev-vdW-DF2": [0.59, 0.59, 8.3, 9.3, 10.0], "r²SCAN+rVV10": [0.75, 0.75, 6.5, 7.8, 8.7], "optB88-vdW": [0.52, 0.52, 9.0, 9.8, 10.4], "RPBE": [0.38, 0.38, 10.5, 11.1, 11.5], "log10_prefactor": 14.4}, {"step": "Rh* → Rh(s)", "values": "as above"}]}, "by_thermodynamics": {"about": "Each reactant's most favourable overall reaction by itself or with the film, whatever its rate, among the calculated solids and this network's gases, by rev-vdW-DF2's free energy at 300 °C.", "Rh(MeCp)(chd)": {"reaction": "Rh(MeCp)(chd)(g) → Rh(s) + 33/4 C(s) + 15/4 CH4(g)", "electronic energy, and free energy at 200, 300 and 400 °C with each gas at 1 bar, in eV": {"rev-vdW-DF2": [-4.95, -6.7, -7.03, -7.34], "r²SCAN+rVV10": [-5.11, -6.86, -7.19, -7.49], "optB88-vdW": [-5.15, -6.9, -7.22, -7.53], "RPBE": [-4.02, -5.77, -6.1, -6.41]}, "agreement": "The functionals agree on the sign at 300 °C, where they differ by up to 1.12 eV, or 16% of its mean size."}, "O2": {"reaction": "Rh(s) + O2(g) → RhO2(s)", "electronic energy, and free energy at 200, 300 and 400 °C with each gas at 1 bar, in eV": {"rev-vdW-DF2": [-2.83, -1.84, -1.65, -1.45], "r²SCAN+rVV10": [-3.03, -2.04, -1.85, -1.66], "optB88-vdW": [-3.05, -2.07, -1.87, -1.68], "RPBE": [-1.83, -0.85, -0.65, -0.46]}, "agreement": "The functionals agree on the sign at 300 °C, where they differ by up to 1.22 eV, or 81% of its mean size."}}, "decomposition_in_the_gas": {"method": "Single points in Gaussian bases in our DFT code, on PBE0-D3(BJ) structures, for the single steps that a search with the learned potential OrbMol-v2 found likeliest. Saddles have transition-state theory's rates, and bonds that break without one a ceiling, from rejoining at every collision. The rates are for 10 Pa of the vapour in 100 Pa of N2, and are forward ones alone, so less is lost where the products rejoin. Surfaces, chains and routes of several steps aren't counted, and can be far faster. Against 5 measured rates of silanes' and aluminium alkyls' eliminations at high pressure, the rates were off by a mean factor of 18.1 in ωB97M-V, 19.8 in PBE0-D3(BJ) and 86.0 in r²SCAN-D4. As free-energy barriers, in ωB97M-V, 8 differences between them of over 0.2 eV (0.68 on average) were 29% off, and 100% had the right sign. So ωB97M-V missed our pass mark (tenfold, with differences under 50% off and 85% right in sign). No transition metal's rate was checked, nor the slowing at low pressure. These rates aren't in the simulation.", "Rh(MeCp)(chd)": {"fastest_at_400_°C": "Rh(MeCp)(chd) → Rh(MeCp) + chd", "doubts": ["A cyclic diene can pass its hydrogens to the metal and on to another ligand, or lose them as H2, in several steps, which the total lacks.", "Some of these results are doubtful; see the notes after them."], "log10 of a ceiling on the calculated channels' forward rate per second at 200, 300 and 400 °C": {"ωB97M-V": [-13.5, -7.5, -3.3], "PBE0-D3(BJ)": [-15.7, -9.3, -4.8], "r²SCAN-D4": [-18.0, -11.2, -6.4], "ωB97M(2)": [-20.7, -13.4, -8.3], "CCSD(T)": [-19.2, -12.2, -7.3]}, "notes_on_the_results": {"doubts": ["The fastest channel, Rh(MeCp)(chd) → Rh(MeCp) + chd, needs a change of spin, so its real rate may be lower by many powers of ten.", "ωB97M-V's energy of Rh(MeCp)(chd) → Rh(MeCp) + chd is 52 kJ/mol below CCSD(T)'s 373 (both electronic), so the main value is unsure."]}}, "O2": {"fastest_at_400_°C": "O2 → 2 O", "log10 of a ceiling on the calculated channels' forward rate per second at 200, 300 and 400 °C": {"ωB97M-V": [-48.3, -38.7, -32.0], "PBE0-D3(BJ)": [-49.1, -39.4, -32.5], "r²SCAN-D4": [-51.4, -41.2, -34.1], "ωB97M(2)": [-47.9, -38.4, -31.7], "CCSD(T)": [-45.8, -36.6, -30.2]}}}}, "simulated_growth": {"about": "Simulated every 25 °C. Growth is the metal's atoms a nm² in the last cycle, and counts from 0.15. It's unlimited, as in chemical vapour deposition, if it's over 30 or if a dose of the precursor by itself still deposits over a quarter as much after 200 to 1,900 s of it, on the shared steps, which lack any traps or routes that this cycle's add. That deposit may then still be changing, by tenfold or more. What one reactant deposits otherwise is named at about that share, and etching is a net loss of the metal. Such rates assume an endless supply of gas. Self-limited growth needn't be saturated, since the cycle may clear the residues that stop a reactant by itself. A window is where growth is self-limited, the metal's share of the deposit is within 9 at.% of the film's, the precursor doesn't go on depositing with its residues, and no foreign solid is named. One is named only if it's favoured at the end of every dose (in unlimited growth, of the precursor's), among the elements and the incomplete set of compounds, nearly all binary, that were calculated. The face also has to hold over one atom a nm² of each of its foreign elements, even if only in whole ligands, so a solid may be favoured within a window too. Of several, the one that gains most for each of its atoms is named, though another may be more stable. Where the cycles swing, and no solid passes that test in all of them, one that passes it in over half of them is named. Wherever growth passed those tests as self-limited, up to five cycles were also run with the precursor's dose 100 times as long, and likewise with that of any co-reactant with Al or Zn. The precursor's part of a deposit is its metal, and that co-reactant's is all the rest. Unless that part was then under 4.5 atoms a nm², or under 7.5 times the usual growth, whole runs followed with the dose 10 and 100 times as long, and one that swings gives its mean. A rise from one length to the next is steep if each usual dose's length adds over 0.15 atoms a nm², and over a quarter of the usual growth. Growth doesn't count as self-limited where that part passes 45 atoms a nm² (80 for the precursor on a metal, with a co-reactant of Si or B, or with one of Al or Zn where the precursor alone deposits under 0.15) with or after a steep rise, even if it then levels off. Where the hundredfold dose gave under 45, but over 13.5 and over 22.5 times the usual growth, a dose 1,000 times as long was run too, which counts only if its own rise is steep. All those runs start from the clean face, which a longer dose can poison sooner, so a rise can be missed. The amounts are given up to 400 °C, and not for the further runs. All four functionals put every checked deposition from a halide, a carbonyl or RuO4 too far uphill, by about half of its enthalpy's mean size, so a lack of growth, or etching, may be false even where they agree.", "doubt": "In the model all sites are alike, and each fragment and top has the best place that was found, so on this face every site can act as the step's edge, and the terraces have no paths of their own. As the precursor lands, a ligand already lets go of much of its hold on the metal, so its binding includes that, and its first barriers aren't those of the whole molecule. Whether a search finds such a form is partly chance, and can make similar precursors' binding differ by over 2 eV. The precursor's carbon has no sink in the model's main runs, so any that stays shuts the face, and limits the growth by assumption. A lack of deposition by the precursor alone, or a window's upper end, is therefore no sign that it's stable. In the other limit, if its carbon can also become graphite with no barrier, which may be too easy, the precursor alone first goes on depositing at 100 °C in rev-vdW-DF2. Only bare C atoms and chains become graphite, so any other fragments can jam the face, and delay that by over 100 K. RhO2 leaves as fast as its vapour pressure in the model allows at 350 to 425 °C in RPBE. That rate is an upper bound, and the pressure can be several powers of ten off, so any etching, onset or end of growth there is unsure. Growth counts as self-limited at 275 to 300 and 375 to 550 °C in optB88-vdW, though it's unlimited at a lower temperature. Only thresholds tell the two apart, so it may still rise in step with the dose. Growth counts as self-limited at 375 to 450 °C in rev-vdW-DF2, but may not be saturated, since at up to 100 K less the deposit rises steeply with a longer dose. At 50 to 75 °C in rev-vdW-DF2; 50 °C in optB88-vdW the cycles don't settle, but swing, and their mean is given. Such swings need the model's uniform layer, and may not be real. Up to 400 °C the film is etched as RhO2 in only some functionals (375 to 400 °C in RPBE), so that may be their error. At 375 °C that gas's vapour pressure is about 1e-17 Pa in rev-vdW-DF2, 1e-23 Pa in r²SCAN+rVV10, 1e-18 Pa in optB88-vdW and 1e-5 Pa in RPBE. In rev-vdW-DF2 at 50 to 100 and 325 to 650 °C the cycles leave over 1.5 units of adsorbed oxide on each nm². It's crowded by its footprint, a rough rule on which the growth can depend strongly. Near or below the simulated amounts of O*, DFT's layers rebuild the face or react, so their saturation is unsure, and a real face may go on reacting. Whether rev-vdW-DF2 has a window rests on which adsorbates are assumed to crowd each other.", "rev-vdW-DF2": {"outcomes": {"50 to 75 °C": "self-limited growth, with solid C favoured", "100 °C": "self-limited growth", "125 to 150 °C": "no growth of Rh, with solid RhO2 favoured", "175 to 325 °C": "self-limited growth", "350 °C": "growth; the deposit rises steeply with a longer dose of Rh(MeCp)(chd), to several layers", "375 to 600 °C": "self-limited growth", "625 to 650 °C": "unlimited growth, with solid C favoured"}, "°C": [100, 150, 200, 250, 300, 350, 400], "Rh in a cycle": [0.61, 0, 12, 10, 5.2, 5.5, 5.3], "Rh from the precursor alone, with no sink for its carbon": [0, 0.096, 0.22, 0.2, 0.082, 0, 0], "Rh from the precursor alone, if its residues can form solids, and its carbon graphite, with no barrier": [0.34, 0.021, 0.27, 16, 22, 29, 33], "atoms a nm² in a cycle with longer doses of Rh(MeCp)(chd)": {"50 °C": {"times as long": [1, 10, 100], "Rh": [0.42, 1.2, 0.53]}, "75 °C, where a longer dose's amounts are still changing": {"times as long": [1, 10, 100], "Rh": [0.49, 2.5, 3.0]}, "100 °C, where a longer dose's amounts are still changing": {"times as long": [1, 10, 100], "Rh": [0.61, 1.0, 0.31]}, "350 °C": {"times as long": [1, 10, 100], "Rh": [5.5, 19, 53]}}, "where_the_layer_swings_from_cycle_to_cycle_so_that_the_last_ones'_mean_is_given": "50 to 75 °C", "C left in broken ligands by its first dose": [14, 14, 16, 16, 16, 17, 17]}, "r²SCAN+rVV10": {"outcomes": {"50 to 75 °C": "no growth of Rh, with solid Rh2O3 favoured", "100 °C": "no growth of Rh, with solid RhO2 favoured", "125 °C": "no growth of Rh, with solid Rh2O3 favoured", "150 to 175 °C": "no growth of Rh, with solid RhO2 favoured", "200 to 650 °C": "self-limited growth"}, "°C": [100, 150, 200, 250, 300, 350, 400], "Rh in a cycle": [0, 0, 4.3, 3.8, 3.9, 4.3, 5.8], "Rh from the precursor alone, with no sink for its carbon": [0, 0, 0, 0, 0, 0.028, 0.029], "Rh from the precursor alone, if its residues can form solids, and its carbon graphite, with no barrier": [0, 0.026, 0.016, 0.074, 5.8, 14, 23], "C left in broken ligands by its first dose": [20, 20, 20, 20, 19, 16, 16], "at_175_°C_where_the_cycles_give_no_growth": {"left_on_each_nm2": {"O*": 22, "CCHCHCHC*": 3.7}, "most_limiting_step": "Rh(MeCp)* → Rh(cyclo[C(CH2)CHCHCHCH])* + H*, in the dose and purge of Rh(MeCp)(chd). Its barrier on the bare face is 0.57 eV. Made ten times faster both ways, it raises the growth a few cycles later from 0.002 to 0.011, the most of 18 tried that pile up no residue. Over the last 20 of 200 more cycles the mean growth is 0.0056 with that haste, and 0.0029 without."}}, "optB88-vdW": {"outcomes": {"50 to 100 °C": "unlimited growth, with solid C favoured", "125 to 150 °C": "no growth of Rh, with solid RhO2 favoured", "175 to 250 °C": "unlimited growth, with solid C favoured", "275 to 300 °C": "self-limited growth", "325 to 350 °C": "growth; the deposit rises steeply with a longer dose of Rh(MeCp)(chd), to several layers", "375 to 550 °C": "self-limited growth", "575 to 650 °C": "unlimited growth, with solid C favoured"}, "°C": [100, 150, 200, 250, 300, 350, 400], "Rh in a cycle": [39, 0, 100, 48, 19, 19, 6.4], "Rh from the precursor alone, with no sink for its carbon": [370, 2.0, 1.9, 1.1, 0.099, 0, 0], "Rh from the precursor alone, if its residues can form solids, and its carbon graphite, with no barrier": [370, 0.21, 2.2, 9.6, 46, 61, 74], "atoms a nm² in a cycle with longer doses of Rh(MeCp)(chd)": {"325 °C": {"times as long": [1, 10, 100], "Rh": [18, 68, 200]}, "350 °C": {"times as long": [1, 10, 100], "Rh": [19, 94, 120]}}, "still_changing_in_the_last_cycle": "100 °C", "where_the_layer_swings_from_cycle_to_cycle_so_that_the_last_ones'_mean_is_given": "50 to 75 °C", "C left in broken ligands by its first dose": [14, 14, 16, 16, 17, 18, 18]}, "RPBE": {"outcomes": {"50 to 350 °C": "no growth of Rh", "375 to 650 °C": "etching"}, "°C": [100, 150, 200, 250, 300, 350, 400], "Rh in a cycle": [0.033, 0.034, 0.093, 0.1, 0.12, 0.062, -1.7], "Rh from the precursor alone, with no sink for its carbon": [0.033, 0.034, 0.037, 0.04, 0.047, 0.052, 0.059], "Rh from the precursor alone, if its residues can form solids, and its carbon graphite, with no barrier": [0.033, 0.034, 0.037, 0.04, 0.047, 0.052, 0.059], "still_changing_in_the_last_cycle": "50 °C", "C left in broken ligands by its first dose": [0.84, 0.68, 0.64, 0.62, 0.63, 0.64, 0.67], "at_350_°C_where_the_cycles_give_no_growth": {"left_on_each_nm2": {"RhO2*": 4.2, "O*": 0.12}, "most_limiting_step": "Rh(MeCp)(chd)(g) → Rh(MeCp)(chd)*, in the dose and purge of Rh(MeCp)(chd). Its barrier on the bare face is 0.03 eV. Made ten times faster both ways, it raises the growth a few cycles later from 0.062 to 0.28, the most of 33 tried that pile up no residue. Over the last 20 of 200 more cycles the mean growth is 0.28 with that haste, and 0.062 without."}}, "rev-vdW-DF2, if every adsorbate crowds every other": {"50 to 100 °C": "no growth of Rh, with solid C favoured", "125 to 300 °C": "no growth of Rh, with solid RhO2 favoured", "325 to 350 °C": "unlimited growth, with solid C favoured", "375 °C": "no growth of Rh, with solid RhO2 favoured", "400 °C": "growth; the deposit rises steeply with a longer dose of Rh(MeCp)(chd), to several layers", "425 to 650 °C": "self-limited growth"}}, "one_simulated_cycle": {"about": "Cycle 3 of rev-vdW-DF2's simulation at 275 °C, on each nm². Only the largest amounts are given.", "doses": [{"dose": "Rh(MeCp)(chd)", "gases_given_off_less_taken_up": {"H2O(g)": 14, "Rh(MeCp)(chd)(g)": -6.6, "C6H6(g)": 6.0, "cyclo[C(CH2)CHCHCHCH](g)": 3.3, "CO2(g)": 3.0, "H2(g)": 1.6, "CO(g)": 0.99}, "left_after_its_purge": {"CCHCHCHC*": 3.7, "O*": 0.88}}, {"dose": "O2", "gases_given_off_less_taken_up": {"O2(g)": -32, "CO2(g)": 18, "H2O(g)": 5.5}, "left_after_its_purge": {"O*": 21, "RhO2*": 0.22}}]}, "simulated_window_up_to_400_°C": {"rev-vdW-DF2": "100, 175 to 325 and 375 to 400 °C", "r²SCAN+rVV10": "200 to 400 °C", "optB88-vdW": "275 to 300 and 375 to 400 °C", "RPBE": "none", "agreement": "The functionals disagree on whether there is one.", "rev-vdW-DF2, if every adsorbate crowds every other": "none", "what the precursor's own deposition leaves of each window if its carbon can also become graphite with no barrier": {"rev-vdW-DF2": "175 to 225 °C", "r²SCAN+rVV10": "200 to 250 and 325 °C", "optB88-vdW": "none"}, "caveat": "Within rev-vdW-DF2's window, a long dose of the precursor by itself favours solid C. It might go on decomposing on that solid, which the model can't show, so a real window may end far lower.", "solids_within_a_cycle": "At 275 °C rev-vdW-DF2 favours solid C after Rh(MeCp)(chd), by 0.32 eV an atom; and RhO2 after O2, by 0.46 eV an atom. The model keeps such atoms on top, for another dose to remove, so a real film may be less pure, or that solid.", "self-limited growth, without the window's other conditions": {"rev-vdW-DF2": "50 to 100, 175 to 325 and 375 to 400 °C", "r²SCAN+rVV10": "200 to 400 °C", "optB88-vdW": "275 to 300 and 375 to 400 °C", "RPBE": "none"}}}